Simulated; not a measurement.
{"formula": "LiMnInBr4", "space_group": "P2_1/m", "property": "magnetic ground state among collinear orders", "method": {"name": "r²SCAN+U+rVV10 (U = 1.7 eV on Mn)", "program": "dft", "known_error": "On oxides and halides with a U in our tests, it told rightly whether a magnet has a net moment or is an antiferromagnet in 158 of 184, missed measured ordered moments by 0.3 μB on average, and gave an order to 10 of 11 that really have none. Its competing phases and elements may have used any of our builds. Put on one zero, their energies agreed within 0.13 meV per atom in nine of ten, but about one magnetic run in fifty ended in another state."}, "notes": ["The moments are spins alone, and a site's is that within a sphere whose radius is about 0.4 of its atom's shortest bond.", "A label such as Br2 counts that element's sites, in the structure's order.", "In our tests on five chlorides and bromides, the gap in r²SCAN with a U was up to 1.5 eV too narrow."], "caution": "Some of these results are doubtful; see the notes after them.", "values": {"magnetic_order": "antiferromagnetic", "kind_of_order_is_decided_in_this_method": true, "net_moment_μB_per_formula_unit": 0.0, "site_moments_μB": {"Mn": [4.42, -4.42], "Br2": [0.03, -0.03]}, "list_of_orders": [{"order": "the ground state's order (spins opposed in all of the Mn–Mn pairs at 5.52 Å, all at 5.63 Å, none at 6.53 Å and all at 7.05 Å)", "energy_meV_per_magnetic_atom": -3.7}, {"order": "spins opposed in all of the Mn–Mn pairs at 5.52 Å, all at 5.63 Å, none at 6.53 Å and none at 7.05 Å", "energy_meV_per_magnetic_atom": -3.1}, {"order": "spins opposed in all of the Mn–Mn pairs at 5.52 Å, none at 5.63 Å, all at 6.53 Å and all at 7.05 Å", "energy_meV_per_magnetic_atom": -2.5}, {"order": "spins opposed in all of the Mn–Mn pairs at 5.52 Å, none at 5.63 Å, all at 6.53 Å and none at 7.05 Å", "energy_meV_per_magnetic_atom": -2.2}, {"order": "parallel spins", "energy_meV_per_magnetic_atom": 0}]}, "structure": {"cell": {"a": 6.534, "b": 7.41, "c": 8.623, "beta": 102.35}, "sites": [["Li", "2e", 0.1899, 0.25, 0.3324], ["Mn", "2e", 0.6998, 0.25, 0.3471], ["In", "2e", 0.3029, 0.25, 0.9267], ["Br", "2e", 0.0188, 0.25, 0.5675], ["Br", "2e", 0.8699, 0.25, 0.1062], ["Br", "4f", 0.4334, -0.0012, 0.2781]], "relaxed_in": "r²SCAN+U+rVV10 (U = 1.7 eV on Mn)", "starting_structure": "a calculated one from the Alexandria database"}, "ground_state": {"method": "r²SCAN+U+rVV10", "program": "dft", "energy_above_hull_meV_per_atom": 83}, "notes_on_the_results": {"notes": ["By their coarse meshes of k-points, the list's energies can be several meV off.", "Spins are opposed in all of the Mn–Mn pairs at 5.52 Å and in all at 5.63 Å. The spins form alternating (010) layers, 3.7 Å apart.", "This is the lowest state found from 15 collinear starts. The list's distances and energies, per Mn, are from rougher runs with fewer k-points, on the structure relaxed from parallel spins. With the full k-points, and relaxed only where that promised a gain, this state lies 3.8 meV per Mn below parallel spins. Relaxing this order promised next to no gain, so its structure is the one to which the parallel start relaxed. The list leaves out further states, from −2.1 up."]}}